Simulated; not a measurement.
{"formula": "ZnAlSn", "space_group": "P4/nmm", "property": "electric field gradients and quadrupole couplings", "method": {"name": "r²SCAN", "program": "dft", "known_error": "In our tests on 74 crystals, 83 quadrupole couplings of various elements lay typically 10% from the measured ones, and within 25% four times in five, though small ones can be far off."}, "notes": ["The gradients are for atoms at rest. Vzz is the tensor's principal value of largest size. A coupling is the size of eQVzz/h, for the isotope's tabulated quadrupole moment Q (Stone, IAEA, INDC(NDS)-0833, 2021).", "Spin–orbit coupling is left out, which can move the gradients at and beside Sn. In our tests it moved some heavy elements' by next to nothing, and Bi's in Bi₂Se₃ by over half.", "The remaining notes are on the crystal's structure and ground state.", "r²SCAN puts grey tin, the reference for Sn, about 0.1 eV per atom too far below white tin, the metal (against the real difference in Mehl et al., arXiv:2010.07168). So a metal's formation energy can be about 0.1 eV too high for each Sn atom, as our fit to measured intermetallics also finds, with a wide scatter. That changes its energy above the hull only where elemental Sn is a competing phase."], "caution": "Some of these results are doubtful; see the notes after them.", "structure": {"origin_choice": 2, "cell": {"a": 4.082, "c": 7.002}, "sites": [["Zn", "2c", 0.25, 0.25, 0.2465], ["Al", "2a", 0.75, 0.25, 0], ["Sn", "2c", 0.25, 0.25, 0.6443]], "relaxed_in": "r²SCAN", "starting_structure": "a calculated one from the Alexandria database"}, "values": {"sites": {"Zn": {"Vzz_1e21_V_per_m2": -1.71, "asymmetry": 0.0, "isotope": "67Zn", "quadrupole_coupling_size_MHz": 5.04, "highest_NQR_line_MHz": 1.51}, "Al": {"Vzz_1e21_V_per_m2": 0.9, "asymmetry": 0.0, "Vzz_axis": "along c", "isotope": "27Al", "quadrupole_coupling_size_MHz": 3.21, "highest_NQR_line_MHz": 0.962}, "Sn": {"Vzz_1e21_V_per_m2": -5.44, "asymmetry": 0.0}}}, "ground_state": {"method": "r²SCAN", "program": "dft", "energy_above_hull_meV_per_atom": 139, "magnetic_order": "none"}, "notes_on_the_results": {"notes": ["By Löwdin's projections, Al's p orbital along the axis of Vzz holds 0.80 electrons, and the two across it 0.78 each on average. These counts move charge from anions to cations, so they compare only between sites with like neighbours, and to about 0.03 electron. In our tests an imbalance of under 0.2 electron followed the gradient poorly.", "At Zn and Sn, a coarser mesh of k-points may change the gradient by up to a quarter, or by 0.04 × 10²¹ V/m² where it is small."]}, "run_times": {"this_property": ["r²SCAN single point with electric field gradients (6 atoms, 3,136 k-points): 8 s on 16 vCPUs (Intel Xeon).", "r²SCAN single point with electric field gradients (6 atoms, 1,536 k-points): 15 s on 4 vCPUs (AMD EPYC).", "r²SCAN single point (6 atoms, 720 k-points): 11 s on 4 vCPUs (AMD EPYC).", "Together these used 3.9 vCPU-minutes."]}}